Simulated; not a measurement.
{"formula": "Zn5SeS4", "space_group": "I-4m2", "property": "self-trapping of a carrier as a small polaron", "of": {"carrier": "electron"}, "method": {"name": "r²SCAN supercell at one k-point, searched from several distortions in PBEsol, with the carrier's self-interaction avoided by taking its energy from an orbital of the distorted, neutral cell and its forces from a run with a twentieth of it", "program": "VASP 6.6.1, with our DFT code for the permittivities", "known_error": "In 34 cases in oxides and halides, of which only three were free holes, it agreed with measurement on whether a carrier traps itself."}, "notes": ["A starting distortion around a single atom was calculated for Zn, and for no other element.", "Only a few of the crystal's bonds and sites were distorted, so a trap elsewhere isn't ruled out.", "The remaining notes are on the crystal's structure and ground state.", "The gap in r²SCAN is typically 20 to 30% too narrow, by our tests."], "structure": {"cell": {"a": 3.851, "c": 27.201}, "sites": [["Zn", "2a", 0, 0, 0], ["Zn", "4e", 0, 0, 0.1957], ["Zn", "4e", 0, 0, 0.4022], ["Se", "2c", 0, 0.5, 0.25], ["S", "4f", 0, 0.5, 0.0489], ["S", "4f", 0, 0.5, 0.6468]], "relaxed_in": "r²SCAN", "starting_structure": "a calculated one from the Materials Project"}, "values": {"trapping_energy_eV": 0.0}, "ground_state": {"method": "r²SCAN", "program": "our DFT code", "energy_above_hull_meV_per_atom": 6, "magnetic_order": "none"}, "notes_on_the_results": {"notes": ["The supercell has 90 atoms, and its images lie 11.6 Å apart. In that cell, at one mean-value k-point, away from Γ, VASP relaxed four starting distortions with PBEsol, in which none bound the electron, and then the likeliest of them with r²SCAN. In r²SCAN, at that k-point, the undistorted cell's lowest empty orbital is 46% on Zn, 45% on S and 10% on Se, counting only what lies within spheres about the atoms, which would miss much of it if it is s-like.", "No self-trapped electron was found. From the likeliest starting structure it spread too far to count as localised in both functionals, even when the forces that it exerts on the atoms were artificially increased. So the trapping energy is given as 0. A large polaron, wider than the cell, isn't ruled out."]}, "run_times": {"this_property": ["Our DFT code, r²SCAN single point (10 atoms, 49 k-points): 9 s on 4 vCPUs (AMD EPYC).", "Our DFT code, r²SCAN DFPT Γ-point phonons, permittivity and Born charges with their ground state (10 atoms, 81 k-points, further k-points of its own for the field's response): 33 s on 16 vCPUs (AMD EPYC).", "pydefect, finite-size charge corrections: 3 s on 4 vCPUs (AMD EPYC)."]}}